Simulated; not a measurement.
{"formula": "HoFeO3", "space_group": "Pnma", "property": "electronic permittivity and Born charges", "method": {"name": "HSE06 perturbation theory, with the ions held, on the structure from r²SCAN+U (U = 2.5 eV on Fe), in its magnetic order", "program": "our DFT code", "known_error": "In our tests of HSE06 on 15 magnetic insulators, beside four in which it gave no value or didn't finish, the electronic permittivity was typically 6% from the measured one, and no crystal's mean error was much over 10%, except in two compounds of Eu, whose values were 20 and 51% too high, but no tested crystal had 4f in the core."}, "notes": ["The indices and the reflectance, at normal incidence, hold well below the gap and above the vibrations, and the polarisability is by Clausius and Mossotti's relation. A single permittivity is a mean over directions, and the single index and the reflectance follow from the mean electronic permittivity. The principal indices are listed lowest first, and the birefringence is their spread.", "Tensors have x along a and y in the plane of a and b, and a Born tensor is that of the atom at its site's listed position, with a row for each direction of the field. An element's sites are numbered in the structure's order.", "The structure's stability wasn't tested in HSE06.", "The remaining notes are on the crystal's structure and ground state.", "Ho is calculated as trivalent, with its 4f electrons held in the core, so their moment and levels are left out. Its PAW file is pslibrary's, regenerated with an added f projector that was set by agreement with VASP.", "In our tests on oxides, the gap in r²SCAN with a U missed measured ones by 0.5 eV on average, and was about as often too wide as too narrow.", "r²SCAN+U can choose the wrong magnetic order, or give one to a crystal that really has none."], "structure": {"cell": {"a": 5.587, "b": 7.601, "c": 5.25}, "sites": [["Ho", "4c", 0.0707, 0.25, 0.4795], ["Fe", "4a", 0, 0, 0], ["O", "4c", 0.4574, 0.25, 0.6166], ["O", "8d", 0.1948, 0.5597, 0.6917]], "relaxed_in": "r²SCAN+U (U = 2.5 eV on Fe)", "starting_structure": "a measured one from the Crystallography Open Database"}, "values": {"electronic_permittivity": 4.97, "refractive_index": 2.23, "principal_refractive_indices": [2.2, 2.229, 2.256], "birefringence": 0.055, "reflectance_below_the_gap": 0.145, "electronic_polarisability_Å3_per_formula_unit": 7.57, "electronic_permittivity_tensor": [[5.09, 0, 0], [0, 4.84, 0], [0, 0, 4.97]], "born_charges_e": [{"site": "Ho", "mean": 3.81, "tensor": [[3.93, 0, 0.17], [0, 3.57, 0], [0.23, 0, 3.93]]}, {"site": "Fe", "mean": 3.99, "tensor": [[4.11, -0.1, -0.06], [-0.14, 3.94, -0.16], [0.26, 0.28, 3.93]]}, {"site": "O1", "mean": -2.61, "tensor": [[-2.12, 0, -0.42], [0, -3.18, 0], [-0.3, 0, -2.53]]}, {"site": "O2", "mean": -2.6, "tensor": [[-2.96, 0.17, 0.48], [0.18, -2.17, -0.03], [0.48, -0.07, -2.67]]}]}, "measured": ["Measured: size of the birefringence 0.042 (orthorhombic perovskite, at 633 nm)."], "ground_state": {"method": "r²SCAN+U", "program": "our DFT code", "energy_above_hull_meV_per_atom": 0, "magnetic_order_without_4f_moments": "antiferromagnetic"}, "run_times": {"this_property": ["Our DFT code, HSE06 single point (20 atoms, 24 k-points, spin-polarised): 2.3 min on 16 vCPUs (Intel Xeon).", "Our DFT code, HSE06 DFPT permittivity and Born charges with their ground state (20 atoms, 24 k-points, spin-polarised): 17 min on 32 vCPUs (Intel Xeon).", "Together these used 9.6 vCPU-hours."]}}